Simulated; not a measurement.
{"formula": "Ba2PdF6", "space_group": "Cmce", "property": "relaxed structure and formation energy", "method": {"name": "r²SCAN", "program": "dft", "known_error": "On oxides and halides in our tests, it missed measured formation enthalpies by 0.07 eV per atom and volumes by 1% on average. Its competing phases and elements may have used one too. Put on one zero, their energies agreed within 0.13 meV per atom in nine of ten, but about one magnetic run in fifty ended in another state."}, "notes": ["A learned potential took the relaxation's first steps, and DFT finished it. No distortion of lower symmetry was looked for, except any that an order of spins or orbitals brings, so the crystal may be unstable against one.", "The hull is built from a list of measured and predicted phases of these elements, in the same method. Most of those were relaxed by a learned potential and then loosely by DFT, which in a few left the potential's cell as it was.", "In our tests the cohesive energies of 22 transition metals missed by 0.4 eV per atom on average, and a compound carries its elements' errors in proportion.", "A label such as F1 counts that element's sites, in the structure's order.", "The formation energy is relative to bcc Ba, fcc Pd (ferromagnetic in r²SCAN, unlike the real metal; the moments lower that metal by about 10 meV per Pd atom) and F₂ molecules.", "Our list of phases has no other structure of this formula, so none was compared.", "In our tests on compounds of Rh, Ir, Pd, Pt or Au with oxygen or a halogen, the gap in r²SCAN was typically 30 to 50% narrower than HSE06's, which may itself be too wide."], "structure": {"cell": {"a": 17.09, "b": 6.199, "c": 6.193}, "sites": [["Ba", "8d", 0.3396, 0, 0], ["Pd", "4a", 0, 0, 0], ["F", "8e", 0.25, 0.244, 0.25], ["F", "16g", 0.0825, 0.1581, 0.8416]], "relaxed_in": "r²SCAN", "before_relaxation": {"source": "a measured one from the Crystallography Open Database", "space_group": "Cmce", "cell": {"a": 17.09, "b": 6.163, "c": 6.158}, "sites": [["Ba", "8d", 0.3398, 0, 0], ["Pd", "4a", 0, 0, 0], ["F", "8e", 0.25, 0.2447, 0.25], ["F", "16g", 0.0814, 0.1587, 0.8403]]}}, "values": {"formation_energy_eV_per_atom": -3.277, "energy_above_hull_meV_per_atom": 0, "cohesive_energy_eV_per_atom": 4.77, "band_gap_eV": 2.21, "gap_is_direct": true, "least_direct_gap_eV": 2.21, "density_g_per_cm3": 5.01, "volume_Å3_per_atom": 18.23, "magnetic_order": "none", "dimensions_of_bonding": 3, "is_polar": false, "nearest_neighbours_Å": {"Pd–F": 1.98, "Ba–F": 2.65}, "neighbours": {"Ba": "8 F (2 at 2.65 and 6 at 2.69 Å)", "Pd": "4 F at 1.98 Å [PdF₄ square]", "F1": "4 Ba (2 at 2.65 and 2 at 2.69 Å)", "F2": "1 Pd at 1.98 Å and 2 Ba at 2.69 Å"}, "lowest_mixture_of_other_formulas": [{"formula": "BaPdF4", "space_group": "I4/mcm", "share_of_atoms": 0.667, "formation_energy_eV_per_atom": -2.82, "structure_is_from": "the Materials Project"}, {"formula": "BaF2", "space_group": "Fm-3m", "share_of_atoms": 0.333, "formation_energy_eV_per_atom": -4.183, "structure_is_from": "the Materials Project"}], "energy_above_that_mixture_meV_per_atom": -3}, "measured": ["Measured at an unlisted temperature: a = 17.090 Å, b = 6.163 Å and c = 6.158 Å (Journal of Solid State Chemistry 148, 242, 1999; COD 1521027). The relaxed volume is 1.2% larger. In the measured cell, the relaxed fractional coordinates put every atom within 0.03 Å of its measured place.", "Measured: volume 18.02 Å³/atom (diffraction)."], "notes_on_the_results": {"notes": ["Through its 8 F, Ba shares edges with 8 Ba, and corners with 4 Pd. Through its 4 F, Pd shares corners with 8 Ba.", "The relaxed crystal is itself among the listed phases, one from the Materials Project, and the Materials Project or the COD lists a sample in its space group.", "No moments survive from a start with parallel spins.", "The band gap is direct, at the zone-boundary point k = (0.5, 0.5, 0.5). The valence bands are as high at the zone-boundary point k = (1, 0, 0), to within 0.01 eV. Here k is in the reciprocal axes of the conventional cell."]}, "run_times": {"relaxation_and_ground_state": ["r²SCAN single point, 2 runs (18 atoms): 15 s (36 k-points, spin-polarised) and 23 s (120 k-points) on 4 vCPUs (AMD EPYC).", "r²SCAN relaxation (18 atoms, 36 k-points, 5 steps): 7 s on 16 vCPUs (AMD EPYC).", "r²SCAN single point with band energies (18 atoms, 36 k-points, bands at 63 k-points): 10 s on 16 vCPUs (AMD EPYC).", "r²SCAN single point with band energies (18 atoms, 36 k-points, bands at 16 k-points): 15 s on 4 vCPUs (AMD EPYC).", "Together these used 8.1 vCPU-minutes."]}}